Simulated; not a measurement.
{"formula": "Ni2Al2Si", "space_group": "Pmmn", "property": "relaxed structure and formation energy", "method": {"name": "r²SCAN", "program": "dft", "known_error": "On alloys and other crystals with few anions or none in our tests, it missed measured formation enthalpies by 0.05 eV per atom and volumes by 1.5% on average. Its competing phases and elements may have used any of our builds. Put on one zero, their energies agreed within 0.13 meV per atom in nine of ten, but about one magnetic run in fifty ended in another state."}, "notes": ["A learned potential took the relaxation's first steps, and DFT finished it. No distortion of lower symmetry was looked for, except any that an order of spins or orbitals brings, so the crystal may be unstable against one.", "The hull is built from a list of measured and predicted phases of these elements, in the same method. Most of those were relaxed by a learned potential and then loosely by DFT, which in a few left the potential's cell as it was.", "In our tests the cohesive energies of 22 transition metals missed by 0.4 eV per atom on average, and a compound carries its elements' errors in proportion.", "The states at the Fermi level are averaged over about 0.1 eV.", "A label such as Ni1 counts that element's sites, in the structure's order.", "The formation energy is relative to ferromagnetic fcc Ni, fcc Al and diamond Si."], "structure": {"origin_choice": 2, "cell": {"a": 3.907, "b": 3.992, "c": 8.348}, "sites": [["Ni", "2a", 0.25, 0.25, 0.0064], ["Ni", "2a", 0.25, 0.25, 0.3237], ["Al", "2b", 0.25, 0.75, 0.1765], ["Al", "2b", 0.25, 0.75, 0.5037], ["Si", "2b", 0.25, 0.75, 0.8289]], "relaxed_in": "r²SCAN", "before_relaxation": {"source": "a calculated one from the Alexandria database", "space_group": "Pmmn", "origin_choice": 2, "cell": {"a": 3.891, "b": 4.035, "c": 8.522}, "sites": [["Ni", "2a", 0.25, 0.25, 0.0079], ["Ni", "2a", 0.25, 0.25, 0.3248], ["Al", "2b", 0.25, 0.75, 0.178], ["Al", "2b", 0.25, 0.75, 0.5008], ["Si", "2b", 0.25, 0.75, 0.8293]]}}, "values": {"formation_energy_eV_per_atom": -0.544, "energy_above_hull_meV_per_atom": 57, "cohesive_energy_eV_per_atom": 4.78, "band_gap_eV": 0.0, "states_at_fermi_level_per_eV_per_atom": 0.3, "unenhanced_sommerfeld_coefficient_mJ_per_K2_per_mol_of_atoms": 0.7, "density_g_per_cm3": 5.09, "volume_Å3_per_atom": 13.02, "magnetic_order": "none", "dimensions_of_bonding": 3, "is_polar": false, "nearest_neighbours_Å": {"Ni–Si": 2.33, "Ni–Al": 2.34}, "neighbours": {"Ni1": "4 Si (2 at 2.39 and 2 at 2.49 Å), 4 Al (2 at 2.45 and 2 at 2.48 Å) and 5 Ni (1 at 2.65 and 4 at 2.80 Å)", "Ni2": "2 Si at 2.33 Å, 6 Al (2 at 2.34, 2 at 2.43 and 2 at 2.50 Å) and 1 Ni at 2.65 Å", "Al1": "6 Ni (2 at 2.34, 2 at 2.45 and 2 at 2.48 Å), 1 Al at 2.73 Å and 4 Si at 2.79 Å", "Al2": "4 Ni (2 at 2.43 and 2 at 2.50 Å), 1 Si at 2.71 Å and 5 Al (1 at 2.73 and 4 at 2.79 Å)", "Si": "6 Ni (2 at 2.33, 2 at 2.39 and 2 at 2.49 Å) and 5 Al (1 at 2.71 and 4 at 2.79 Å)"}, "shortest_distances_of_other_pairs_Å": {"Si–Si": 3.91}, "lowest_mixture_of_other_formulas": [{"formula": "Ni4Al3Si5", "space_group": "P-43m", "share_of_atoms": 0.48, "formation_energy_eV_per_atom": -0.512, "structure_is_from": "our own calculations"}, {"formula": "Ni3Al4", "space_group": "Ia-3d", "share_of_atoms": 0.28, "formation_energy_eV_per_atom": -0.654, "structure_is_from": "the Materials Project"}, {"formula": "NiAl", "space_group": "Pm-3m", "share_of_atoms": 0.24, "formation_energy_eV_per_atom": -0.676, "structure_is_from": "the Materials Project"}], "energy_above_that_mixture_meV_per_atom": 47}, "notes_on_the_results": {"notes": ["The crystal lies 57 meV per atom above another structure of this formula, one from our own calculations in space group P3m1. That structure has a formation energy of −0.601 eV per atom and 12.9 Å³ per atom, and is listed with 5 atoms in its primitive cell. On its own mesh of k-points, that structure's gap is zero in r²SCAN.", "No lower state came from starting with parallel or opposed spins."]}, "run_times": {"relaxation_and_ground_state": ["The learned potential PET-OMat, first guess at the structure, which DFT may not use (10 atoms): 10 s on 4 vCPUs (AMD EPYC).", "r²SCAN single point, 11 runs (10 atoms): from 8 s (252 k-points, light settings) to 25 s (252 k-points, spin-polarised, light settings) on 4 vCPUs (Intel Xeon), summing to 2.6 min.", "r²SCAN single point, 4 runs (20 atoms, spin-polarised, light settings): from 18 s (140 k-points) to 31 s (160 k-points) on 16 vCPUs (Intel Xeon), summing to 1.7 min.", "r²SCAN relaxation, 2 runs (10 atoms): 10 s (294 k-points, 6 steps) and 17 s (648 k-points, 4 steps) on 16 vCPUs (Intel Xeon).", "r²SCAN single point with band energies (10 atoms, 360 k-points, bands at 293 k-points): 14 s on 16 vCPUs (Intel Xeon).", "Together these used 49 vCPU-minutes."]}}